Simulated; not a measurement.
{"formula": "Sb", "space_group": "R-3m", "property": "the elastic constants, and the bulk, shear and Young's moduli", "method": {"name": "small strains, starting from the crystal as relaxed in r²SCAN", "program": "our DFT code", "run_in": "r²SCAN", "as_run": ["Our DFT code strained the relaxed crystal, in r²SCAN."], "by_quantity": ["bulk modulus: r²SCAN, Hill's mean"], "in_general": "The cell is strained slightly along each independent direction, its atoms are relaxed, and the elastic constants are read from the stresses, in the ground state's own method and magnetic order. The moduli are Hill's means for a dense polycrystal at 0 K. They say how a perfect crystal gives at first, and nothing of when it yields or breaks. Our DFT code, VASP or ABINIT gives the forces and stresses, and our own scripts fit the constants to them. Outside our DFT code they also relax the atoms, and they correct VASP's stress for its cutoff."}, "notes": ["Our DFT code strained the relaxed crystal, in r²SCAN."], "caution": "Some of these results are doubtful; see the notes after them.", "values": {"bulk_modulus_in_GPa": 34, "shear_modulus_in_GPa": 25, "Young's_modulus_in_GPa": 59}, "structure": {"cell": {"a": 4.34, "c": 11.615}, "sites": [["Sb", "6c", 0, 0, 0.2314]], "relaxed_in": "r²SCAN", "starting_structure": "a measured one from the Crystallography Open Database"}, "notes_on_the_results": {"notes": ["Elastic constants in GPa (atoms relaxed under strains of about 2%, x along a and y in the plane of a and b): C₁₁ = 96.4, C₁₂ = 25.2, C₁₃ = 19.6, C₃₃ = 31.6, C₄₄ = 30.1, C₁₄ = −18.8.", "A polycrystal, by Hill's mean: bulk modulus 34.1 GPa, shear modulus 24.6 GPa, Young's modulus 59.4 GPa, Poisson's ratio 0.21. The crystal is so anisotropic that the mean is only a rough guide, since Reuss's and Voigt's bounds put the bulk modulus between 28.9 and 39.2 GPa and the shear modulus between 19.3 and 29.8 GPa."]}, "run_times": {"this_calculation": ["Our DFT code, r²SCAN relaxation in a fixed cell for the elastic constants, 4 runs (2 atoms, 19×19×19 k-mesh): from 42 s (4 steps) to 70 s (5 steps) on 16 vCPUs (AMD EPYC), summing to 3.4 min."]}}